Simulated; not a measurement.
{"formula": "CuCl", "space_group": "F-43m", "property": "the electronic and static permittivities, Born charges and optical vibrations at Γ", "method": {"name": "the dielectric response, starting from the crystal as relaxed in r²SCAN", "program": "our DFT code", "run_in": "r²SCAN", "as_run": ["Our DFT code calculated the response to a field and the vibrations at Γ by perturbation theory in r²SCAN, for the relaxed crystal."], "by_quantity": ["birefringence: r²SCAN, of the electrons alone, at long wavelengths; in size", "refractive index: r²SCAN, of the electrons alone, at long wavelengths"], "in_general": "Perturbation theory gives the electronic permittivity and, except in most magnets, the Born charges. Where it can't take the ground state's functional, another stands in. Harmonic vibrations give the ions' part. Against measurements, r²SCAN's electronic permittivity was typically 5% off (HSE06's 2%), at worst 31% high or 66% low, and the top frequency 3%. Across 120 crystals, r²SCAN's static permittivity was typically 4% off below 20, and 21% above. Our DFT code gives the electrons' response and force constants. A repeat uses VASP. Our own scripts take slopes where runs give only forces or Berry phases, impose symmetry and sum rules, find the modes, and apply Gonze and Lee's formulas.", "caveats": ["In our tests r²SCAN's ε∞ was 7% above measurement in GaAs, but 29% in Cu₂O, whose band edge has d states."]}, "notes": ["Our DFT code calculated the response to a field and the vibrations at Γ by perturbation theory in r²SCAN, for the relaxed crystal."], "caution": "Some of these results are doubtful; see the notes after them.", "values": {"electronic_permittivity": 4.5, "static_permittivity": 6.9, "refractive_index": 2.121, "birefringence": 0, "lowest_optical_vibration_at_Γ_in_cm⁻¹": 156, "highest_vibration_at_Γ_without_the_longitudinal_shift_in_cm⁻¹": 156, "highest_vibration_at_Γ_with_the_longitudinal_shift_in_cm⁻¹": 194}, "structure": {"cell": {"a": 5.357}, "sites": [["Cu", "4a", 0, 0, 0], ["Cl", "4c", 0.25, 0.25, 0.25]], "relaxed_in": "r²SCAN", "starting_structure": "a measured one from the Crystallography Open Database"}, "notes_on_the_results": {"notes": ["Electronic permittivity ε∞, with the ions held: 4.50. Well below the gap and above the vibrations, the mean gives a refractive index of 2.121. In r²SCAN, whose gaps are usually too narrow, the least direct gap is only 0.97 eV, so the index and the figures that follow from it may be too large. In our tests r²SCAN's ε∞ was 7% above measurement in GaAs, but 29% in Cu₂O, whose band edge has d states.", "Born charges in e, as means over directions: Cu +1.03, Cl −1.03.", "Static permittivity, with the ions free and the cell held: 6.95. The ions' part comes from the vibration at 156 cm⁻¹, whose kinetic energy is 64% Cl and 36% Cu.", "Optical vibrations at Γ, without the longitudinal shift, in cm⁻¹: 156* (×3). Those marked * are infrared-active. With the field that a long polar wave brings, the highest frequency in any direction is 194 cm⁻¹."], "on_the_method": {"caveats": ["In r²SCAN, whose gaps are usually too narrow, the least direct gap is only 0.97 eV, so the index and the figures that follow from it may be too large."]}}, "run_times": {"this_calculation": ["Our DFT code, r²SCAN DFPT Γ-point phonons, permittivity and Born charges with their ground state (2 atoms, 8×8×8 k-mesh, 8×8×8 k-mesh for the field's response in a reduced basis, 12×12×12 k-mesh for the sum of the electric susceptibility): 45 s on 4 vCPUs (Intel Xeon)."]}}